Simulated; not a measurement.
{"formula": "MnCoIrGa", "space_group": "F-43m", "property": "altermagnetism and spin splitting", "method": {"name": "r²SCAN", "program": "dft", "known_error": "Its classing of a given order agreed with a second analysis for all 137 antiferromagnets in our tests, so it is as sure as the calculated order and structure."}, "notes": ["The values leave out spin–orbit coupling.", "The remaining notes are on the crystal's structure and ground state.", "r²SCAN can give a metal moments that are too large, or that the real one lacks, and can choose the wrong order."], "caution": "The crystal's structure or ground state is in some doubt; see the notes after the results.", "structure": {"cell": {"a": 5.945}, "sites": [["Mn", "4a", 0, 0, 0], ["Co", "4c", 0.25, 0.25, 0.25], ["Ir", "4d", 0.75, 0.75, 0.75], ["Ga", "4b", 0.5, 0.5, 0.5]], "relaxed_in": "r²SCAN", "starting_structure": "a calculated one from the Open Quantum Materials Database"}, "values": {"is_altermagnet": false, "largest_spin_moment_within_a_sphere_μB": 3.57}, "ground_state": {"method": "r²SCAN", "program": "dft", "energy_above_hull_meV_per_atom": 0, "magnetic_order": "antiferromagnetic"}, "notes_on_the_results": {"notes": ["In the calculated order, spins are opposed in 1/4 of the Co–Mn pairs at 2.57 Å. The real crystal's pattern can be another.", "It isn't an altermagnet, since a translation takes one spin's atoms to the other's, which makes the two spins' bands the same at every k-point. None of the orders that were searched is one.", "The remaining notes are on the crystal's structure and ground state.", "In its magnetic order, a distortion strains the crystal by up to 0.5% and shifts atoms by up to 0.03 Å, which is averaged out in the structure that is given."]}}